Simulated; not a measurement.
{"title": "the dangling bond of (*Si)₃Si• taking Cl from CCl₄, on Si(111), with one F on each top Si atom", "sort": "a dangling bond's halogenation", "process": "chemical etching, by neutral molecules or atoms in a vacuum, with no ions, light or solvent", "equation": "(*Si)₃Si• + CCl₄(g) → (*Si)₃SiCl + CCl₃(g)", "notation": "A star marks an atom that is bound to the rest of the solid, a dot a dangling bond, and (g) one molecule or atom in the gas.", "surface": "Si(111), with one F on each top Si atom. On the reacting Si atom, F was taken off, which leaves a dangling bond.", "molecules": ["CCl₄, carbon tetrachloride"], "series": [{"series": "A dangling bond takes a halogen from a molecule (the surface: Si(111), with one F on each top Si atom; the site: 1; the atom's end groups: none; the atom's bonds to the solid: 3)", "what_changes": "the etchant", "here": "CCl₄"}, {"series": "A dangling bond takes a halogen from a molecule (the etchant: CCl₄; the atom's end groups: none; the atom's bonds to the solid: 3)", "what_changes": "the surface and its site", "here": "Si(111), with one F on each top Si atom; site 1; (*Si)₃Si"}], "method": {"slab": "The slab was cut from the bulk crystal, with 3 bilayers and an H-capped back. The lowest bilayer and its H are held. For this record DFT relaxed all but the 27 held atoms of the slab's 71 (Si₅₄H₉F₈), in a periodic cell of 11.53 by 11.53 Å at 120° (1.15 nm²) that is 27.5 Å high.", "dft": "Plane-wave PAW DFT, with a cutoff of 570 eV (around which the plane waves fade out), a 2×2 mesh of k-points shifted from Γ by 0.5 and 0.5 of a step, Gaussian smearing of 0.01 eV and a dipole correction. Each gas is one molecule in a box, at the same cutoff. Structures were converged on r²SCAN+rVV10's own forces, to 0.03 eV/Å unless a doubt says otherwise, by our optimiser, in which a learned potential only chooses the next point. Each energy is then a single point with a search for lower electronic states, magnetic ones included. The values in HSE06-D3(BJ), rev-vdW-DF2 and RPBE are such single points on r²SCAN+rVV10's structures, and not those methods' own minima or saddles. RPBE has no dispersion term, so can put a state that dispersion binds, as it does a large adsorbed molecule, far too high.", "search": "Paths were searched with the potential PET-MAD (PET-MAD-S 1.6, learned from r²SCAN without spin), with D3(BJ) added. From 1 choice of reacting atoms it relaxed 102 poses with the bonds half made, tried to climb from 11 of them to saddles, and drove the bonds from 10 other starts, and found 10 paths, repeats included. One of the lowest paths was then tried in DFT. A lower path, or another reaction altogether, may exist. Any barrier between the gas and the path's start wasn't searched for in DFT. Beside those counts, a second search from 27 new starts, with another learned potential, offered DFT two further paths. The lowest product was also sought by a second search, from new starts.", "clusters": "A value “on a cluster” is the slab's in HSE06-D3(BJ), plus the named method's less HSE06-D3(BJ)'s on CH9Cl4Si4, which is cut from each structure around the reacting atoms, with H on its 9 cut bonds. A gas is its own cluster. Those runs are the DFT code's, all-electron and scalar-relativistic, with the functionals in x2c-TZVPPall with added diffuse functions, and with no counterpoise correction. CCSD(T) is on restricted Hartree–Fock orbitals, with a frozen core and frozen natural orbitals, in x2c-TZVPPall, and MP2 adds the step to x2c-QZVPPall with diffuse functions, without extrapolating. Whatever the cluster leaves out, such as most of a molecule's binding by dispersion, stays the hybrid's. As a test of the cut, the change from r²SCAN+rVV10 to HSE06-D3(BJ) in the reaction energy differs by 0.05 eV between cluster and slab, or 3% of that value.", "zero_point_terms": "They are harmonic, from the vibrations of 9 atoms at and around the reacting bonds, with all the others held.", "warnings": "The optimiser's points go through the program's interface for dynamics, which can warn of a trajectory's energy whenever the search jumps to an unrelated structure. A real change of electronic state at a given structure shows against its single point, and is then listed as a doubt."}, "known_errors": ["For five abstractions of H from silanes and germane by H or Br atoms in the gas, whose measured activation energies are 0.03 to 0.22 eV, r²SCAN+rVV10 and HSE06-D3(BJ) gave no barrier, and CCSD(T) on r²SCAN+rVV10's paths was 67% too low, so all missed our mark.", "In a random 44 steps with a whole barrier, a harder search from another seed moved that by a mean 0.04 eV (3%), and lowered no highest saddle by over 0.05 eV, but in two it found only a barrier 0.3 or 0.5 eV (5 or 48%) higher. Of eight with a partial or stray path, it lowered one by 1.05 eV (75% of those barriers' mean). Of 11 with no barrier, it gave a saddle in one. ", "Energies are electronic ones, extrapolated to no smearing, with no zero-point, thermal or entropy terms and no spin–orbit coupling. They hold for this slab and coverage, and the slab's size wasn't varied for this case."], "doubts": ["Semilocal DFT spreads an unpaired electron too widely, which usually lowers a radical's barriers, and can remove them.", "The full, ordered layer is an idealised ending."], "reacting_bonds": {"mechanism_searched": "The reacting Si atom takes Cl from the molecule, whose rest leaves as a radical.", "site_and_mechanism": "directly", "bonds_to_form": ["Si46–Cl73"], "bonds_to_break": ["Cl73–C72"]}, "outcome": "No barrier was found along this path. DFT followed it downhill to the reacted state. It starts 0.14 eV below the reactants apart, with the gas's nearest atom 4.0 Å from one of the surface's. The gas can also stay whole, as the adsorbed complex, and the barrier from that is unknown. The step's largest rise is from the path's end to the products apart.", "values": [{"quantity": "barrier from the path's start to its end", "definition": "No saddle was found, in r²SCAN+rVV10. The other methods didn't test that.", "eV": {"r²SCAN+rVV10": 0.0}}, {"quantity": "largest rise", "definition": "Each method's own largest rise from one state to a later one, between the reactants and the products, among the states that it calculated. In r²SCAN+rVV10 it's from the path's end to the products apart.", "eV": {"r²SCAN+rVV10": 0.27, "CCSD(T) on a cluster": 0.28, "HSE06-D3(BJ)": 0.29, "rev-vdW-DF2": 0.24, "RPBE": 0.0, "ωB97M-V on a cluster": 0.28}, "agreement": "The slab's 3 methods with dispersion span 0.05 eV, or 19% of r²SCAN+rVV10's value.", "zero_point_term_to_add_eV": {"r²SCAN+rVV10": -0.01}}, {"quantity": "adsorption energy", "definition": "The energy of the adsorbed complex less that of the reactants apart. It's negative where the gas binds, before it reacts. Only places near the reacting sites were searched.", "eV": {"r²SCAN+rVV10": -0.47, "CCSD(T) on a cluster": -0.44, "HSE06-D3(BJ)": -0.51, "rev-vdW-DF2": -0.43, "RPBE": 0.29, "ωB97M-V on a cluster": -0.47}, "agreement": "The slab's 3 methods with dispersion agree on the sign, and span 0.08 eV, or 17% of r²SCAN+rVV10's value. RPBE, without dispersion, has the opposite sign to r²SCAN+rVV10.", "zero_point_term_to_add_eV": {"r²SCAN+rVV10": 0.02}}, {"quantity": "reaction energy", "definition": "The energy of the products apart less that of the reactants apart. It's negative where the step releases energy. The surface after was relaxed from this path's end, and may not be in its lowest form.", "eV": {"r²SCAN+rVV10": -1.39, "CCSD(T) on a cluster": -1.23, "HSE06-D3(BJ)": -1.33, "rev-vdW-DF2": -1.21, "RPBE": -1.18, "ωB97M-V on a cluster": -1.3}, "agreement": "The slab's 3 methods with dispersion agree on the sign, and span 0.18 eV, or 13% of r²SCAN+rVV10's value. RPBE, without dispersion, has the same sign as r²SCAN+rVV10.", "zero_point_term_to_add_eV": {"r²SCAN+rVV10": -0.01}}, {"quantity": "reaction energy before anything leaves", "definition": "The energy of the path's end less that of the reactants apart.", "eV": {"r²SCAN+rVV10": -1.65, "CCSD(T) on a cluster": -1.51, "HSE06-D3(BJ)": -1.62, "rev-vdW-DF2": -1.44, "RPBE": -1.02, "ωB97M-V on a cluster": -1.58}, "agreement": "The slab's 3 methods with dispersion agree on the sign, and span 0.21 eV, or 13% of r²SCAN+rVV10's value. RPBE, without dispersion, has the same sign as r²SCAN+rVV10.", "zero_point_term_to_add_eV": {"r²SCAN+rVV10": 0.0}}, {"quantity": "desorption energy of what leaves", "definition": "The energy of the products apart less that of the path's end. It includes the surface's relaxation afterwards, and no barrier to it was searched for.", "eV": {"r²SCAN+rVV10": 0.27, "CCSD(T) on a cluster": 0.28, "HSE06-D3(BJ)": 0.29, "rev-vdW-DF2": 0.24, "RPBE": -0.15, "ωB97M-V on a cluster": 0.28}, "agreement": "The slab's 3 methods with dispersion agree on the sign, and span 0.05 eV, or 19% of r²SCAN+rVV10's value. RPBE, without dispersion, has the opposite sign to r²SCAN+rVV10.", "zero_point_term_to_add_eV": {"r²SCAN+rVV10": -0.01}}], "notes": ["A separate search over sites and conformers found no product of this equation alone that lies more than 0.05 eV below this path's."], "states": {"about": "All of these are r²SCAN+rVV10's, unless a key names another method. An atom's number is its place in the cell, and a bonded neighbour is any atom within about 1.3 times the sum of the covalent radii, which at a saddle can be a mere contact. Energies count from the surface before the step, with any arriving gas far away. Bader's charges are left out where their basins were doubtful, and on a slab with covalent bonds between like atoms, where their signs can mislead. Löwdin's are on another scale, and are too positive by the electrons that their orbitals miss, as their mean shows. Atoms' moments are Hirshfeld's. A slab's gap and edges are those of the whole thin slab at its k-points, surface states and underside included, so they aren't the material's own. Those points omit Γ, so they can overstate even the slab's gap, and serve only to compare states. Where a molecule has no bound empty level, its LUMO is a state of its box. The dipole is the whole cell's, and is positive where its positive end is on top.", "in_order": [{"state": "the surface before the step", "is": "a minimum", "bonded_neighbours_Å": {"Si46": "Si45 2.32, Si43 2.32, Si37 2.33"}, "loewdin_charges_e": {"Si46": 0.08, "mean of all atoms": 0.05}, "moments_muB": {"cell": 1.0, "Si46": 0.6}, "gap_eV": {"r²SCAN+rVV10": 1.18, "HSE06-D3(BJ)": 1.57}, "band_edges_from_the_vacuum_eV": {"r²SCAN+rVV10": {"highest_filled": -6.63, "lowest_empty": -5.45}, "HSE06-D3(BJ)": {"highest_filled": -6.97, "lowest_empty": -5.4}}, "dipole_e_Å": -1.08}, {"state": "the arriving gas", "is": "a molecule of CCl₄", "lengths_Å": {"Cl73–C72": 1.77}, "bonded_neighbours_Å": {"C72": "Cl74 1.77, Cl75 1.77, Cl76 1.77, Cl73 1.77", "Cl73": "C72 1.77"}, "loewdin_charges_e": {"C72": 0.1, "Cl73": 0.04, "mean of all atoms": 0.05}, "homo_lumo_gap_eV": {"r²SCAN+rVV10": 5.31, "HSE06-D3(BJ)": 6.55}}, {"state": "the adsorbed complex", "is": "a minimum off the path, the lowest that was found with the gas whole, which may lie at another site", "energy_eV": -0.47, "lengths_Å": {"Cl73–C72": 1.77, "Cl73–F65": 2.84, "Cl75–F69": 2.84}, "bonded_neighbours_Å": {"F65": "Si48 1.61", "F69": "Si52 1.61", "C72": "Cl74 1.76, Cl76 1.77, Cl73 1.77, Cl75 1.77", "Cl73": "C72 1.77", "Cl75": "C72 1.77"}, "loewdin_charges_e": {"F65": -0.46, "F69": -0.46, "C72": 0.08, "Cl73": 0.06, "Cl75": 0.06, "mean of all atoms": 0.05}, "moments_muB": {"cell": 1.0, "Si46": 0.56}, "gap_eV": {"r²SCAN+rVV10": 1.15, "HSE06-D3(BJ)": 1.5}, "dipole_e_Å": -0.9}, {"state": "the path's start", "is": "no minimum, but the point from which DFT's free relaxation began, as the potential's search placed it", "energy_eV": -0.14, "lengths_Å": {"Si46–Cl73": 4.0, "Cl73–C72": 1.78}}, {"state": "the path's end", "is": "a minimum", "energy_eV": -1.65, "lengths_Å": {"Si46–Cl73": 2.06, "Cl73–C72": 3.57}, "bonded_neighbours_Å": {"Si46": "Cl73 2.06, Si45 2.34, Si37 2.34, Si43 2.34", "C72": "Cl75 1.71, Cl76 1.71, Cl74 1.71", "Cl73": "Si46 2.06"}, "loewdin_charges_e": {"Si46": 0.4, "C72": -0.06, "Cl73": -0.18, "mean of all atoms": 0.05}, "moments_muB": {"cell": 1.0, "C72": 0.57, "Cl74": 0.14, "Cl76": 0.14, "Cl75": 0.14}, "gap_eV": {"r²SCAN+rVV10": 0.3, "HSE06-D3(BJ)": 0.93}, "dipole_e_Å": -1.1}, {"state": "the surface after the step", "is": "a minimum", "lengths_Å": {"Si46–Cl73": 2.06}, "bonded_neighbours_Å": {"Si46": "Cl73 2.06, Si45 2.34, Si37 2.34, Si43 2.34", "Cl73": "Si46 2.06"}, "loewdin_charges_e": {"Si46": 0.41, "Cl73": -0.18, "mean of all atoms": 0.05}, "gap_eV": {"r²SCAN+rVV10": 1.3, "HSE06-D3(BJ)": 1.73}, "band_edges_from_the_vacuum_eV": {"r²SCAN+rVV10": {"highest_filled": -6.69, "lowest_empty": -5.39}, "HSE06-D3(BJ)": {"highest_filled": -7.06, "lowest_empty": -5.33}}, "dipole_e_Å": -1.13}, {"state": "the leaving gas", "is": "a molecule of CCl₃", "bonded_neighbours_Å": {"C72": "Cl75 1.71, Cl76 1.71, Cl74 1.71"}, "loewdin_charges_e": {"C72": -0.05, "mean of all atoms": 0.06}, "moments_muB": {"molecule": 1.0, "C72": 0.57, "Cl74": 0.14, "Cl75": 0.14, "Cl76": 0.14}, "homo_lumo_gap_eV": {"r²SCAN+rVV10": 2.52, "HSE06-D3(BJ)": 3.21}}]}, "structures": {"about": "Positions in Å of the reacting groups and the atoms that hold them, with the vacuum along +z. The minima and saddles are r²SCAN+rVV10's. The slab is periodic in its plane, so two bonded atoms may be printed a cell apart.", "the path's start": "Si37 5.76 5.55 13.78; Si43 1.92 5.55 13.78; Si45 3.84 2.22 13.78; Si46 3.84 4.44 14.48; C72 4.40 4.11 20.19; Cl73 3.91 4.19 18.47; Cl74 2.97 4.29 21.21; Cl75 5.55 5.41 20.53; Cl76 5.16 2.54 20.51", "the path's end": "Si37 5.76 5.55 13.77; Si43 1.92 5.55 13.77; Si45 3.84 2.22 13.77; Si46 3.84 4.43 14.53; C72 6.33 5.88 18.68; Cl73 3.83 4.43 16.58; Cl74 4.99 6.79 19.21; Cl75 7.80 6.73 18.45; Cl76 6.45 4.27 19.24"}, "run_times": ["r²SCAN+rVV10 relaxation, with the learned potential PET-MAD choosing the steps, 8 runs (71 to 76 atoms): 96 to 301 s each on 16 vCPUs (AMD EPYC, Intel Xeon).", "r²SCAN+rVV10 single point, with a search for lower electronic states, 10 runs (71 to 76 atoms): 64 to 1,353 s each on 16 vCPUs (AMD EPYC, AMD EPYC 9755, Intel Xeon).", "search for the step's paths with the learned potential PET-MAD and D3(BJ) (76 atoms): 1,367 s on 16 vCPUs (AMD EPYC).", "starts for a second search with the learned potential PET-MAD and D3(BJ) (76 atoms): 131 s on 8 vCPUs (Intel Xeon).", "searches for saddles and their ends with a learned potential, and not DFT (76 atoms): 10 s on one shared H100.", "single points on a second search's paths with the learned potential PET-MAD and D3(BJ) (76 atoms): 97 s on 4 vCPUs (AMD EPYC).", "r²SCAN+rVV10 relaxation of a molecule in the DFT code, with the learned potential PET-MAD choosing the steps, 3 runs (4 to 5 atoms): 25 to 160 s each on 8 vCPUs (AMD EPYC, Intel Xeon).", "r²SCAN+rVV10 single point of a molecule in the DFT code, with a search for lower electronic states, 3 runs (4 to 5 atoms): 27 to 93 s each on 8 vCPUs (AMD EPYC, Intel Xeon).", "r²SCAN+rVV10 search for saddles and their ends in the DFT code, with the learned potential PET-MAD choosing the steps (76 atoms): 1,083 s on 16 vCPUs (Intel Xeon).", "search for the lowest product with the learned potential PET-MAD and D3(BJ) (76 atoms): 89 s on 16 vCPUs (AMD EPYC).", "first guesses at the step's saddles with the learned potential PET-MAD and D3(BJ) (76 atoms): 175 s on 16 vCPUs (AMD EPYC).", "relaxations with a learned potential, and not DFT (72 atoms): 10 s on one shared H100.", "checks of the proposed structures with the learned potential PET-MAD and D3(BJ) (76 atoms): 51 s on 8 vCPUs (AMD EPYC).", "rev-vdW-DF2 single point of a molecule in the DFT code, with a search for lower electronic states, 2 runs (4 to 5 atoms): 25 to 70 s each on 8 vCPUs (Intel Xeon).", "RPBE single point of a molecule in the DFT code, with a search for lower electronic states, 2 runs (4 to 5 atoms): 13 to 44 s each on 8 vCPUs (Intel Xeon).", "HSE06-D3(BJ) single point of a molecule in the DFT code, with a search for lower electronic states, 2 runs (4 to 5 atoms): 35 to 60 s each on 8 vCPUs (AMD EPYC 9755, Intel Xeon).", "rev-vdW-DF2 single point, with a search for lower electronic states (71 atoms): 54 s on 16 vCPUs (AMD EPYC).", "RPBE single point, with a search for lower electronic states (71 atoms): 51 s on 16 vCPUs (AMD EPYC).", "HSE06-D3(BJ) single point, with a search for lower electronic states (71 atoms): 17 s on one H200.", "rev-vdW-DF2 single points on 3 structures in the DFT code, with a search for lower electronic states (76 atoms): 270 s on 16 vCPUs (AMD EPYC).", "RPBE single points on 3 structures in the DFT code, with a search for lower electronic states (76 atoms): 710 s on 16 vCPUs (Intel Xeon).", "HSE06-D3(BJ) single points on 3 structures in the DFT code, with a search for lower electronic states (76 atoms): 1,817 s on 16 vCPUs (AMD EPYC 9755).", "r²SCAN+rVV10 force constants by finite differences in the DFT code, 4 runs (71 to 76 atoms): 317 to 2,806 s each on 16 vCPUs (AMD EPYC, AMD EPYC 9755, Intel Xeon).", "r²SCAN+rVV10 force constants by finite differences in the DFT code, 2 runs (4 to 5 atoms): 105 to 237 s each on 8 vCPUs (AMD EPYC 9755, Intel Xeon).", "single points of a molecule or a capped cluster in HSE06-D3(BJ), ωB97M-V, r²SCAN+rVV10, in a triple-zeta basis, in the DFT code, 6 runs (4 to 18 atoms): 6 to 45 s each on 8 vCPUs (AMD EPYC, Intel Xeon).", "CCSD(T) of a molecule or a capped cluster in a triple-zeta basis, with MP2 in a quadruple-zeta one, in the DFT code, 4 runs (4 to 14 atoms): 26 to 151 s each on 8 vCPUs (AMD EPYC, Intel Xeon).", "CCSD(T) of a molecule or a capped cluster in a triple-zeta basis, with MP2 in a quadruple-zeta one, in the DFT code, 2 runs (18 atoms): 156 to 188 s each on 32 vCPUs (AMD EPYC 9755)."]}